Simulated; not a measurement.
{"formula": "Ir2S3", "space_group": "Pbcn", "property": "effective masses", "method": {"name": "r²SCAN without spin–orbit coupling or phonons, as the bare bands' conductivity masses, averaged over each edge's carriers at 300 K", "program": "The DFT code and BoltzTraP2 26.3.1", "known_error": "In our tests against HSE06 with spin–orbit coupling, r²SCAN's mean masses were 8% off for the electrons of 12 semiconductors and 13% off for the holes of nine, which were mostly too light."}, "notes": ["A carrier's mass is the harmonic mean over directions.", "The distance to the next band is the least at one k-point, among the states within 0.1 eV of the edge.", "Spin–orbit coupling on its heavy atoms can change the masses markedly.", "Coordinates of k are in the reciprocal axes of the conventional cell."], "caution": "Some of these results are doubtful; see the notes after them.", "values": {"electron_mass_mₑ": 1.0, "electron_masses_by_direction_mₑ": {"along a": 0.82, "along c": 0.88, "along b": 1.8}, "electron_density_of_states_mass_mₑ": 2.2, "effective_density_of_conduction_states_at_300_K_per_cm3": 8.2e+19, "conduction_bottom_at": "near k = (0, 0.27, 0)", "distance_to_the_next_conduction_band_eV": 0.0, "hole_mass_mₑ": 1.0, "hole_masses_by_direction_mₑ": {"along c": 0.52, "along b": 1.6, "along a": 2.1}, "hole_density_of_states_mass_mₑ": 1.2, "effective_density_of_valence_states_at_300_K_per_cm3": 3.4e+19, "valence_top_at": "Γ", "distance_to_the_next_valence_band_eV": 0.1}, "structure": {"cell": {"a": 8.502, "b": 6.027, "c": 6.167}, "sites": [["Ir", "8d", 0.1078, 0.2493, 0.0297], ["S", "4c", 0, 0.5452, 0.25], ["S", "8d", 0.1502, 0.1093, 0.391]], "relaxed_in": "r²SCAN", "starting_structure": "a calculated one from the Materials Project"}, "ground_state": {"method": "r²SCAN", "program": "dft", "energy_above_hull_meV_per_atom": 0, "magnetic_order": "none"}, "notes_on_the_results": {"notes": ["HSE06 puts the conduction bottom near k = (0.45, 0.5, 0.34), so the electrons' masses may differ from these.", "The remaining notes are on the crystal's structure and ground state.", "At its size, the gap in r²SCAN is typically 20 to 40% too narrow, by our tests, and can be under half the real one."]}, "run_times": {"this_property": ["r²SCAN single point with band energies, 6 runs (20 atoms, 36 k-points): from 7 s (bands at 42 k-points) to 24 s (bands at 320 k-points) on 16 vCPUs (AMD EPYC), summing to 95 s.", "r²SCAN single point with band energies (20 atoms, 36 k-points, bands at 1 k-point): 7 s on 4 vCPUs (AMD EPYC).", "BoltzTraP2, band interpolation and Boltzmann transport (20 atoms, 8 bands, 590 irreducible k-points): 21 s on 4 vCPUs (AMD EPYC).", "Together these used 27 vCPU-minutes."]}}